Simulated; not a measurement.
{"formula": "HoPSeS3", "space_group": "P-1", "property": "refractive index and optical absorption", "method": {"name": "r²SCAN+rVV10 by independent particles, moved to HSE06's gap, without excitons, local fields, phonons or spin–orbit coupling", "program": "our DFT code", "known_error": "We have no test with 4f electrons held in the core, and in our tests on 54 other crystals with direct gaps over 1.2 eV, it missed the refractive index measured below the gap by 3% on average."}, "notes": ["Local fields would lower the index and the absorption most for light polarised perpendicular to its layers. In our tests on four layered semiconductors, that index less the one within the layers was 0.2 to 0.6 too high, so a large birefringence may be half the real one, and a small one many times too small or of the wrong sign. The 4f electrons of Ho are held in the core, so every transition from or to them is missing, and the real crystal can absorb light below these onsets.", "The onsets share the error of HSE06's gap. In our tests on six semiconductors with 4f electrons in the core, HSE06's gap was narrower than the measured one, mostly an edge of absorption, by 0.35 eV on average and by up to 0.6.", "Coordinates of k are in the reciprocal axes of the conventional cell.", "The remaining notes are on the crystal's structure and ground state.", "Ho is calculated as trivalent, with its 4f electrons held in the core, so their moment and levels are left out. Its PAW file is pslibrary's, regenerated with an added f projector that was set by agreement with VASP.", "The gap in r²SCAN+rVV10 is typically 20 to 30% too narrow, by our tests."], "structure": {"cell": {"a": 6.425, "b": 6.538, "c": 7.001, "alpha": 87.18, "beta": 87.73, "gamma": 82.81}, "sites": [["Ho", "2i", 0.2065, 0.2074, 0.0607], ["P", "2i", 0.3015, 0.7584, 0.7994], ["Se", "2i", 0.4247, 0.2652, 0.3896], ["S", "2i", 0.0878, 0.0153, 0.7438], ["S", "2i", 0.1184, 0.5239, 0.774], ["S", "2i", 0.3848, 0.7744, 0.0803]], "relaxed_in": "r²SCAN+rVV10", "starting_structure": "a calculated one from the Open Quantum Materials Database"}, "values": {"refractive_index_at_long_wavelengths": 2.36, "electronic_permittivity": 5.57, "refractive_index_at_589_nm": 2.49, "refractive_index_at_589_nm_by_polarisation": {"at 42° from b": 2.39, "at 41° from c": 2.46, "at 19° from a": 2.6}, "birefringence_at_long_wavelengths": 0.19, "birefringence_at_589_nm": 0.216, "abbe_number": null, "onset_of_direct_absorption_at_1_per_μm_eV": 2.6, "onset_above_band_gap_eV": 0.17, "onset_of_direct_absorption_at_10_per_μm_eV": 3.63, "direct_absorption_at_589_nm_per_μm": 0, "efficiency_of_an_ideal_solar_cell_0.5_μm_thick_by_direct_absorption_percent": 8.4}, "ground_state": {"method": "r²SCAN+rVV10", "program": "our DFT code", "energy_above_hull_meV_per_atom": 7, "magnetic_order_without_4f_moments": "none"}, "notes_on_the_results": {"notes": ["Every transition is moved up by 0.61 eV, which makes the least direct gap 2.52 eV, as in HSE06. The band gap in HSE06 is 2.42 eV, and without phonons nothing is absorbed between the two.", "The transition across r²SCAN+rVV10's least direct gap, at a point near k = (0.15, −0.01, 0.42), is weak: its Kane energy 2|p|²/m is 0.18 eV, as a mean over polarisations. The first transition at that point whose mean Kane energy is 1 eV or more lies 2.98 eV higher.", "Some polarisation reaches 1 per μm at 2.53 eV, and at 3.25 eV all of them do, a spread of 0.72 eV. The first polarisation lies at 39° from c and the last at 32° from c, 69° apart.", "Up to 10 eV, the mean ε₂, smoothed by 0.1 eV, has peaks of 7.2 at 5.6 eV and 8.9 at 7.5 eV.", "The mean index rises by 0.1374 from 656 to 486 nm, for an Abbe number of 10.8, which doesn't count, since the crystal absorbs at or near those wavelengths.", "Sunlight (AM1.5G) offers 7.2 mA/cm² above the band gap of 2.42 eV, of which a film 500 nm thick on a mirror, with no reflection at its front, absorbs 4.3 by direct transitions. With only the radiative loss of a perfect absorber with that gap, a film's efficiency would be 8.4%."]}, "run_times": {"this_property": ["Our DFT code, HSE06 single point with band energies (12 atoms, 36 k-points, bands at 8 k-points): 4.4 min on 16 vCPUs (Intel Xeon).", "Our DFT code, r²SCAN+rVV10 single point with independent-particle optics (12 atoms, 60 k-points, 114 bands, k·p interpolation between the k-points): 31 s on 16 vCPUs (Intel Xeon).", "Our DFT code, r²SCAN+rVV10 single point with independent-particle optics (12 atoms, 60 k-points, 1 k-point for the optics, 32 empty bands): 19 s on 16 vCPUs (Intel Xeon).", "Together these used 83 vCPU-minutes."]}}